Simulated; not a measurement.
{"formula": "VS2", "space_group": "C2/m", "property": "plasma frequency and Fermi velocity", "method": {"name": "r²SCAN+rVV10", "program": "The DFT code and BoltzTraP2 26.3.1", "known_error": "In our tests on 28 metals, its plasma frequencies missed the measured ones by 13% in the median and were mostly too high, most of all in the magnets Fe and FeSn, at 1.7 and 2.6 times the measured."}, "notes": ["BoltzTraP2 interpolated the bands from 1429 irreducible k-points. The sums over the Fermi surface are at 300 K, without spin–orbit coupling. The plasma frequency is Drude's, unscreened. All electrons are taken to have one mean free path λ, which isn't calculated. Correlations that make electrons heavier are left out.", "These are the figures of the magnetic order that is given, and can change much with that order.", "The remaining notes are on the crystal's structure and ground state.", "r²SCAN+rVV10 can give a metal moments that are too large, or that the real one lacks, and can choose the wrong order."], "caution": "Some of these results are doubtful; see the notes after them.", "values": {"plasma_frequency_eV": 0.71, "rms_fermi_velocity_1e5_m_per_s": 1.81, "resistivity_times_mean_free_path_1e-16_ohm_m2": 214, "lowest_plasma_frequency_eV": 0.34, "highest_plasma_frequency_eV": 0.87, "resistivity_times_mean_free_path_along_best_axis_1e-16_ohm_m2": 145, "resistivity_times_mean_free_path_along_worst_axis_1e-16_ohm_m2": 754, "spin_polarisation_of_current_percent": -51}, "structure": {"cell": {"a": 12.029, "b": 3.243, "c": 5.632, "beta": 99}, "sites": [["V", "4i", 0.2498, 0, 0.2434], ["S", "4i", 0.1282, 0, 0.8761], ["S", "4i", 0.3685, 0, 0.6226]], "relaxed_in": "r²SCAN+rVV10", "starting_structure": "a calculated one from the Materials Project"}, "ground_state": {"method": "r²SCAN+rVV10", "program": "dft", "energy_above_hull_meV_per_atom": 34, "magnetic_order": "ferromagnetic", "kind_of_order_is_decided_in_this_method": false}, "notes_on_the_results": {"notes": ["The plasma frequency is 0.87 eV along b, 0.80 along c and 0.34 normal to the bc plane, with a root mean square of 0.71.", "The resistivity times λ is 145 × 10⁻¹⁶ Ω m² along b, 172 along c and 754 normal to the bc plane, with a harmonic mean of 214.", "The mean plasma frequency is 0.35 eV for the majority spin and 0.62 eV for the minority spin, which add in squares. In these sums the two spins have 0.06 and 0.05 states per eV and atom, with root-mean-square velocities of 1.18 and 2.41 × 10⁵ m/s. With one relaxation time, the current's spin polarisation is 51%, in favour of the minority spin.", "In this method it has few carriers, whose number rests on a slight overlap of the bands, so these figures are only rough.", "The remaining notes are on the crystal's structure and ground state.", "The crystal's relaxation began in space group R-3m with 3 atoms in the primitive cell, and didn't keep that symmetry.", "Another structure of this formula, one from the Materials Project in space group P6_3/mmc, lies 20 meV per atom below the crystal.", "The ground state's bands, in r²SCAN+rVV10, touch or overlap only slightly, and that functional can close a real gap."]}, "run_times": {"this_property": ["r²SCAN+rVV10 single point with band energies, 6 runs (6 atoms, 900 k-points, spin-polarised): from 11 s (bands at 205 k-points) to 20 s (bands at 714 k-points) on 16 vCPUs (AMD EPYC), summing to 78 s.", "BoltzTraP2, band interpolation and Boltzmann transport, 3 runs (6 atoms, 9 bands): from 4 s (205 irreducible k-points) to 10 s (1,429 irreducible k-points) on 4 vCPUs (Intel Xeon), summing to 19 s.", "Together these used 22 vCPU-minutes."]}}